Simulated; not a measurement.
{"formula": "MgZr5Al3", "space_group": "P6_3/mcm", "property": "electric field gradients and quadrupole couplings", "method": {"name": "r²SCAN", "program": "dft", "known_error": "In our tests on 74 crystals, 83 quadrupole couplings of various elements lay typically 10% from the measured ones, and within 25% four times in five, though small ones can be far off."}, "notes": ["The gradients are for atoms at rest. Vzz is the tensor's principal value of largest size. A coupling is the size of eQVzz/h, for the isotope's tabulated quadrupole moment Q (Stone, IAEA, INDC(NDS)-0833, 2021). A site's number counts its element's sites in the structure's order."], "caution": "Some of these results are doubtful; see the notes after them.", "structure": {"cell": {"a": 8.473, "c": 5.863}, "sites": [["Mg", "2b", 0, 0, 0], ["Zr", "4d", "1/3", "2/3", 0], ["Zr", "6g", 0.3179, 0, 0.25], ["Al", "6g", 0.6501, 0, 0.25]], "relaxed_in": "r²SCAN", "starting_structure": "a calculated one from the Alexandria database"}, "values": {"sites": {"Mg": {"Vzz_1e21_V_per_m2": -0.47, "asymmetry": 0.0, "isotope": "25Mg", "quadrupole_coupling_size_MHz": 2.27, "highest_NQR_line_MHz": 0.682}, "Zr1": {"Vzz_1e21_V_per_m2": 5.91, "asymmetry": 0.0, "isotope": "91Zr", "quadrupole_coupling_size_MHz": 25.2, "highest_NQR_line_MHz": 7.55}, "Zr2": {"Vzz_1e21_V_per_m2": -8.01, "asymmetry": 0.67, "isotope": "91Zr", "quadrupole_coupling_size_MHz": 34.1, "highest_NQR_line_MHz": 9.53}, "Al": {"Vzz_1e21_V_per_m2": -1.29, "asymmetry": 0.43, "Vzz_axis": "at right angles to c", "isotope": "27Al", "quadrupole_coupling_size_MHz": 4.58, "highest_NQR_line_MHz": 1.33}}}, "ground_state": {"method": "r²SCAN", "program": "dft", "energy_above_hull_meV_per_atom": 16, "magnetic_order": "none"}, "notes_on_the_results": {"notes": ["By Löwdin's projections, Al's p orbital along the axis of Vzz holds 0.90 electrons, and the two across it 0.87 each on average. These counts move charge from anions to cations, so they compare only between sites with like neighbours, and to about 0.03 electron. In our tests an imbalance of under 0.2 electron followed the gradient poorly.", "At Mg, Zr1 and Zr2, a coarser mesh of k-points may change the gradient by up to a quarter, or by 0.04 × 10²¹ V/m² where it is small."]}, "run_times": {"this_property": ["r²SCAN single point with electric field gradients, 2 runs (18 atoms): 7 s (324 k-points) and 14 s (704 k-points) on 16 vCPUs (AMD EPYC).", "r²SCAN single point (18 atoms, 324 k-points): 11 s on 16 vCPUs (AMD EPYC).", "Together these used 8.5 vCPU-minutes."]}}